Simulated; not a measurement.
{"formula": "In4CrBr7", "space_group": "C2/m", "property": "Bader charges", "method": {"name": "r²SCAN+U+rVV10 (U = 1 eV on Cr), with Bader's analysis of the density", "program": "our DFT code", "known_error": "In our tests on over 100 crystals, our DFT code's and VASP's mean charges of an element differed by 0.01 e in the median, and by about 0.3 e at most, in perchlorates, where our DFT code's match a calculation with all the electrons."}, "notes": ["A Bader charge is not an oxidation state: in a salt it's usually smaller, and in an alloy it also counts how the atoms share the space.", "Our own script averages the atoms' charges, and gives any maximum of the density on a bond between two like atoms of a non-metal or metalloid to those atoms.", "Electrons between the atoms, as in an electride, count as an atom's unless the density has a maximum there.", "The remaining notes are on the crystal's structure and ground state.", "r²SCAN+U+rVV10 can choose the wrong magnetic order, or give one to a crystal that really has none."], "caution": "The crystal's structure or ground state is in some doubt; see the notes after the results.", "values": {"mean_charges_e": {"In": 0.77, "Cr": 1.39, "Br": -0.64}, "mean_basin_volumes_Å3": {"In": 28.1, "Cr": 10.8, "Br": 33.8}}, "structure": {"cell": {"a": 20.15, "b": 5.19, "c": 7.173, "beta": 106.26}, "sites": [["In", "4i", 0.3166, 0, 0.7792], ["In", "4i", 0.4253, 0, 0.3677], ["Cr", "2a", 0, 0, 0], ["Br", "2b", 0, 0.5, 0], ["Br", "4i", 0.0812, 0, 0.3419], ["Br", "4i", 0.1063, 0, 0.8722], ["Br", "4i", 0.2804, 0, 0.3246]], "relaxed_in": "r²SCAN+U+rVV10 (U = 1 eV on Cr)", "starting_structure": "a calculated one from the Alexandria database"}, "ground_state": {"method": "r²SCAN+U+rVV10", "program": "our DFT code", "energy_above_hull_meV_per_atom": 49, "magnetic_order": "ferromagnetic", "kind_of_order_is_decided_in_this_method": false}, "notes_on_the_results": {"notes": ["The remaining notes are on the crystal's structure and ground state.", "The magnetic order is undecided, since the lowest states are too close to rank with confidence.", "The crystal comes out as a metal with its U, which suits insulators: a U favours moments, and an order of charges or orbitals that would open a gap can be missed."]}, "run_times": {"this_property": ["Our DFT code, r²SCAN+U+rVV10 single point with Bader charges (12 atoms, 280 k-points, spin-polarised): 1.9 min on 16 vCPUs (Intel Xeon)."]}}